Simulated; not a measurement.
{"formula": "Mo3Os", "space_group": "Pm-3n", "property": "phonon-limited electrical resistivity", "method": {"name": "Harmonic phonons and their coupling to the electrons by linear response in r²SCAN, without spin–orbit coupling, and then the Boltzmann equation, whose result our own script scales to the converged plasma energy", "program": "dft", "known_error": "In our tests it gave 0.35 to 1.6 times the measured resistivities of 37 compounds, and typically 0.85 times."}, "notes": ["The mesh of phonons stands for a supercell 17 Å wide. The electrons' smearing of 0.4 eV, with which the phonons were calculated, can hide a weak charge-density wave. For the sums over the Fermi surface, the phonons and their coupling were interpolated onto a much denser mesh.", "In our tests on 20 superconductors, λ in r²SCAN was typically 1.5 times the value inferred from experiment."], "caution": "Some of these results are doubtful; see the notes after them.", "structure": {"cell": {"a": 4.97}, "sites": [["Mo", "6c", 0.25, 0, 0.5], ["Os", "2a", 0, 0, 0]], "relaxed_in": "r²SCAN", "starting_structure": "a measured one from the Crystallography Open Database"}, "values": {"resistivity_300K_microohm_cm": 65, "resistivity_rise_300K_percent_per_K": 0.35, "resistivity_77K_microohm_cm": 12, "resistivity_of_8nm_wire_along_best_of_three_axes_300K_microohm_cm": 72, "current_weighted_mean_free_path_300K_nm": 1.4, "drude_lifetime_300K_fs": 2.8, "electronic_thermal_conductivity_by_wiedemann_franz_300K_W_per_m_K": 11, "plasma_energy_eV": 5.2, "root_mean_square_fermi_speed_1e6_m_per_s": 0.42, "states_of_both_spins_at_fermi_level_per_eV_per_atom": 0.88, "electron_phonon_coupling_lambda": 1.49, "transport_electron_phonon_coupling": 1.52, "phonon_energy_below_which_half_of_the_transport_coupling_lies_meV": 13, "phonon_energy_below_which_half_of_the_resistivity_at_77K_lies_meV": 12}, "ground_state": {"method": "r²SCAN", "program": "dft", "energy_above_hull_meV_per_atom": 26, "magnetic_order": "none"}, "notes_on_the_results": {"notes": ["In μΩ cm, the resistivity is 1207 times the transport coupling, λ_tr, over the square of the plasma energy in eV, times 0.97 for how fully 300 K excites the phonons, and times 0.98 for the rest: the current favours the states that scatter least, and the bands change within kT of the Fermi level. The rise with temperature and the value at 77 K are by Ziman's formula, which at 77 K lay 10 to 80% above the full Boltzmann equation in our tests.", "The mean free path is so short that a real crystal's resistivity would begin to saturate, below the value given. The wire is a square one along an edge of the cubic cell, whose walls scatter every electron diffusely. Wires in other directions may differ: in our two tests on cubic metals, they gave up to 7% more in NiAl, and about twice as much in ReO₃.", "The mean free path isn't scaled to the converged plasma energy, and its convergence with the mesh for the Fermi surface wasn't checked. With an eighth of the points on the mesh for the Fermi surface, the resistivity comes out within 1%, and the wire's differs by under 1%. The full mesh's density of states is within 3% of the converged one. There were 2 runs, in which the phonons' mesh, the k-points and the Fermi surface's mesh stood for supercells of the following widths. At 15, 30 and 89 Å, the softest phonons depended much on their interpolation, and λ was 1.52. The run at 17, 34 and 103 Å gave this result.", "Its λ is over 1.3, and one so large is often overstated. In our test, three compounds with one got about two to four times the λ that measurements give. The resistivity rises with λ. Spin–orbit coupling is left out, which may matter with Os."]}, "run_times": {"this_property": ["r²SCAN single point, 2 runs (8 atoms): 4 s (5×5×5 k-mesh) and 8 s (686 k-points) on 4 vCPUs (Intel Xeon).", "r²SCAN relaxation (8 atoms, 500 k-points, 4 steps): 8 s on 4 vCPUs (Intel Xeon).", "r²SCAN DFPT electron–phonon coupling with its ground state, Boltzmann resistivity and Eliashberg equations, 2 runs (8 atoms): 7.3 min (6×6×6 k-mesh, 3×3×3 q-mesh, 18×18×18 fine k- and q-mesh) and 13 min (256 k-points, 32-point q-mesh, 6,912-point fine k- and q-mesh) on 60 vCPUs (Intel Xeon).", "Together these used 20 vCPU-hours."]}}